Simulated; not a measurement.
{"material": "Pt(001) on PdCoO₂(01−11) (delafossite structure)", "family": "metal films on metallic oxides", "design": {"metal": "Pt(001)", "substrate": "PdCoO2(01-11)"}, "interface": "Pt(001) on PdCoO₂(01−11) (delafossite structure)", "metal_structure": "fcc", "model": "A clean film on a clean face, at 0 K. It is strained to a common cell with at least six of its atoms to a layer, and never to a smaller one or a multiple of that, even where the two lattices match, so it usually meets the face at many different sites. The work of adhesion is the work to part them, or twice the metal's surface energy if that is less. The contact angle follows from it by the Young–Dupré equation.", "method": "r²SCAN+rVV10 with PAW at 450 eV, in the DFT code. The learned potential PET-MAD searched for the face's reconstruction and the film's placing, and DFT relaxed the lowest that it found, with the ceramic's lower half held and the film's outer layers rigid. There is no dipole correction. Each material's crystal and surface energy, and an insulator's band edges, were calculated once beforehand, and aren't among this design's timed runs.", "check_against_measurements": {"summary": "No measurement of wetting was found for these crystals, so the values are unchecked. On insulating oxides and halides, the same method's changes were 0.73 J/m² off, against 0.84 for predicting none.", "properties": {}}, "warnings": ["To fit the cell, the film is strained by over 7% in one direction, far more than a thick film would hold. The work to part is that strained film's, while the metal's surface energy, which sets the contact angle and caps the work of adhesion, is the unstrained one."], "caution": "Some of these results are doubtful; see the notes after them.", "work_of_adhesion_J_per_m2": 2.37, "work_to_part_J_per_m2": 2.37, "work_to_part_before_sides_relax_J_per_m2": 2.81, "work_to_part_by_PET_MAD_J_per_m2": 1.71, "given_back_as_sides_relax_J_per_m2": {"film": 0.24, "ceramic": 0.2}, "contact_angle_degrees": 93, "metal_surface_energy_J_per_m2": 2.5, "ceramic_surface_energy_mean_of_both_faces_J_per_m2": 2.19, "first_layer_above_highest_ceramic_atom_angstrom": 1.41, "first_layer_to_nearest_ceramic_atom": {"Pt–Co": {"least_angstrom": 2.62, "mean_angstrom": 3.36, "film_atoms": 14, "film_atoms_near_the_least": 4, "near_means_within_angstrom": 0.35}, "Pt–O": {"least_angstrom": 1.97, "mean_angstrom": 2.63, "film_atoms": 14, "film_atoms_near_the_least": 6, "near_means_within_angstrom": 0.35}, "Pt–Pd": {"least_angstrom": 2.63, "mean_angstrom": 3.13, "film_atoms": 14, "film_atoms_near_the_least": 6, "near_means_within_angstrom": 0.35}}, "in_the_top_angstrom_of_a_cell_of_the_bare_face": "3 O, 1 Pd and 1 Co", "area_angstrom2": 100.7, "film_principal_strains": [0.0342, -0.0977], "angle_as_laid_between_film_shortest_in_plane_bond_and_face_shortest_repeat_degrees": 28.9, "k_mesh": [5, 2, 1], "crystals": ["PdCoO₂ is indexed in R-3m, with a = 2.814 Å, c = 17.721 Å, as DFT relaxed it. It started from the Materials Project's entry mp-18919, which PET-MAD relaxed first."], "structure_relaxed_by_PET_MAD": {"cell_angstrom": [[0.441, -5.61, 0.0], [17.722, 2.805, 0.0], [0.0, 0.0, 27.927]], "elements": ["Co", "Co", "O", "O", "Pd", "Pd", "O", "O", "Co", "Co", "O", "O", "Pd", "Pd", "O", "O", "Co", "Co", "O", "O", "Pd", "Pd", "O", "O", "Co", "Co", "O", "O", "Pd", "Pd", "O", "O", "Co", "Co", "O", "O", "Pd", "Pd", "O", "O", "Co", "Co", "O", "O", "Pd", "Pd", "O", "O", "Co", "Co", "O", "O", "Pd", "Pd", "O", "O", "Co", "Co", "O", "O", "Pd", "Pd", "O", "O", "Co", "Co", "O", "O", "Pd", "Pd", "O", "O", "Co", "Co", "O", "O", "Pd", "Pd", "O", "O", "Co", "Co", "O", "O", "Pd", "Pd", "O", "O", "Pt", "Pt", "Pt", "Pt", "Pt", "Pt", "Pt", "Pt", "Pt", "Pt", "Pt", "Pt", "Pt", "Pt", "Pt", "Pt", "Pt", "Pt", "Pt", "Pt", "Pt", "Pt", "Pt", "Pt", "Pt", "Pt", "Pt", "Pt", "Pt", "Pt", "Pt", "Pt", "Pt", "Pt", "Pt", "Pt", "Pt", "Pt", "Pt", "Pt", "Pt", "Pt", "Pt", "Pt", "Pt", "Pt", "Pt", "Pt", "Pt", "Pt", "Pt", "Pt", "Pt", "Pt", "Pt", "Pt"], "positions_angstrom": [[10.095, -3.438, 6.408], [9.874, -0.633, 6.408], [14.155, 1.113, 6.125], [14.376, -1.692, 6.125], [12.182, 0.959, 6.102], [12.403, -1.846, 6.102], [10.279, 0.81, 5.5], [10.499, -1.995, 5.5], [15.427, -3.02, 6.813], [15.206, -0.215, 6.813], [2.64, -4.026, 6.949], [2.419, -1.221, 6.949], [0.71, -4.178, 7.269], [0.489, -1.373, 7.269], [16.212, 1.275, 7.46], [16.433, -1.53, 7.46], [3.272, 0.257, 7.627], [3.492, -2.548, 7.627], [8.735, -3.546, 7.639], [8.515, -0.741, 7.639], [6.742, -3.703, 8.017], [6.521, -0.898, 8.017], [4.74, -3.861, 8.253], [4.52, -1.056, 8.253], [9.407, 0.741, 8.374], [9.628, -2.064, 8.374], [14.743, -3.074, 8.519], [14.523, -0.269, 8.519], [12.751, -3.23, 8.736], [12.531, -0.425, 8.736], [10.791, -3.384, 9.066], [10.571, -0.579, 9.066], [15.473, 1.217, 9.197], [15.693, -1.588, 9.197], [2.63, 0.207, 9.355], [2.851, -2.598, 9.355], [0.662, 0.052, 9.616], [0.883, -2.753, 9.616], [16.857, -2.908, 9.886], [16.636, -0.103, 9.886], [4.02, -3.917, 10.017], [3.799, -1.112, 10.017], [8.685, 0.683, 10.148], [8.906, -2.122, 10.148], [6.715, 0.528, 10.447], [6.936, -2.28, 10.446], [4.739, 0.37, 10.71], [4.96, -2.434, 10.708], [10.065, -3.435, 10.844], [9.845, -0.631, 10.844], [14.716, 1.159, 10.928], [14.938, -1.645, 10.927], [12.743, 1.011, 11.201], [12.964, -1.795, 11.201], [10.784, 0.858, 11.529], [11.006, -1.947, 11.528], [16.101, -2.966, 11.596], [15.88, -0.161, 11.6], [3.313, -3.988, 11.772], [3.093, -1.183, 11.774], [1.333, -4.141, 11.973], [1.116, -1.341, 11.974], [16.834, 1.325, 12.243], [17.056, -1.48, 12.248], [4.068, 0.303, 12.504], [4.292, -2.502, 12.501], [9.344, -3.475, 12.617], [9.122, -0.674, 12.612], [7.365, -3.656, 12.879], [7.142, -0.851, 12.866], [5.453, -3.824, 13.07], [5.23, -1.017, 13.076], [10.048, 0.815, 13.317], [10.267, -1.986, 13.321], [15.372, -3.024, 13.335], [15.153, -0.218, 13.349], [13.409, -3.161, 13.629], [13.188, -0.341, 13.621], [11.418, -3.307, 13.963], [11.208, -0.492, 13.966], [16.128, 1.273, 13.977], [16.342, -1.549, 13.979], [3.261, 0.212, 14.139], [3.508, -2.635, 14.138], [1.328, 0.056, 14.285], [1.585, -2.762, 14.31], [17.481, -2.865, 14.596], [17.32, -0.046, 14.487], [20.229, -4.105, 16.491], [18.912, -1.628, 16.597], [17.301, -5.439, 16.406], [22.324, -2.39, 15.916], [22.573, -5.305, 15.894], [24.578, -0.86, 15.654], [24.791, -3.664, 15.664], [29.383, -3.318, 16.055], [26.711, 0.729, 15.675], [26.93, -2.121, 15.642], [31.638, -1.638, 16.116], [29.521, -6.111, 16.02], [33.915, -0.055, 16.313], [31.868, -4.44, 15.954], [20.045, -5.715, 18.516], [18.326, -3.647, 18.356], [16.967, -1.346, 18.496], [22.584, -4.525, 18.37], [20.93, -2.394, 18.392], [25.023, -3.3, 18.305], [23.332, -1.29, 18.097], [28.571, -4.477, 18.299], [27.432, -2.08, 18.309], [25.693, -0.077, 18.206], [31.057, -3.235, 18.278], [29.843, -0.908, 18.433], [33.508, -2.023, 18.376], [32.234, 0.266, 18.306], [20.453, -4.074, 20.464], [18.998, -1.87, 20.464], [17.984, -5.276, 20.464], [22.921, -2.871, 20.464], [21.908, -6.277, 20.464], [25.39, -1.669, 20.464], [24.376, -5.075, 20.464], [29.314, -2.671, 20.464], [27.859, -0.467, 20.464], [26.845, -3.873, 20.464], [31.783, -1.469, 20.464], [30.769, -4.875, 20.464], [34.251, -0.267, 20.464], [33.238, -3.673, 20.464], [19.946, -5.777, 22.427], [18.491, -3.573, 22.427], [17.036, -1.369, 22.427], [22.414, -4.574, 22.427], [20.96, -2.37, 22.427], [24.883, -3.372, 22.427], [23.428, -1.168, 22.427], [28.807, -4.374, 22.427], [27.352, -2.17, 22.427], [25.897, 0.034, 22.427], [31.276, -3.172, 22.427], [29.821, -0.968, 22.427], [33.744, -1.97, 22.427], [32.289, 0.234, 22.427]]}, "structure_relaxed_by_DFT": {"cell_angstrom": [[0.441, -5.61, 0.0], [17.722, 2.805, 0.0], [0.0, 0.0, 27.927]], "elements": ["Co", "Co", "O", "O", "Pd", "Pd", "O", "O", "Co", "Co", "O", "O", "Pd", "Pd", "O", "O", "Co", "Co", "O", "O", "Pd", "Pd", "O", "O", "Co", "Co", "O", "O", "Pd", "Pd", "O", "O", "Co", "Co", "O", "O", "Pd", "Pd", "O", "O", "Co", "Co", "O", "O", "Pd", "Pd", "O", "O", "Co", "Co", "O", "O", "Pd", "Pd", "O", "O", "Co", "Co", "O", "O", "Pd", "Pd", "O", "O", "Co", "Co", "O", "O", "Pd", "Pd", "O", "O", "Co", "Co", "O", "O", "Pd", "Pd", "O", "O", "Co", "Co", "O", "O", "Pd", "Pd", "O", "O", "Pt", "Pt", "Pt", "Pt", "Pt", "Pt", "Pt", "Pt", "Pt", "Pt", "Pt", "Pt", "Pt", "Pt", "Pt", "Pt", "Pt", "Pt", "Pt", "Pt", "Pt", "Pt", "Pt", "Pt", "Pt", "Pt", "Pt", "Pt", "Pt", "Pt", "Pt", "Pt", "Pt", "Pt", "Pt", "Pt", "Pt", "Pt", "Pt", "Pt", "Pt", "Pt", "Pt", "Pt", "Pt", "Pt", "Pt", "Pt", "Pt", "Pt", "Pt", "Pt", "Pt", "Pt", "Pt", "Pt"], "positions_angstrom": [[10.095, -3.438, 6.408], [9.874, -0.633, 6.408], [14.155, 1.113, 6.125], [14.376, -1.692, 6.125], [12.182, 0.959, 6.102], [12.403, -1.846, 6.102], [10.279, 0.81, 5.5], [10.499, -1.995, 5.5], [15.427, -3.02, 6.813], [15.206, -0.215, 6.813], [2.64, -4.026, 6.949], [2.419, -1.221, 6.949], [0.71, -4.178, 7.269], [0.489, -1.373, 7.269], [16.212, 1.275, 7.46], [16.433, -1.53, 7.46], [3.272, 0.257, 7.627], [3.492, -2.548, 7.627], [8.735, -3.546, 7.639], [8.515, -0.741, 7.639], [6.742, -3.703, 8.017], [6.521, -0.898, 8.017], [4.74, -3.861, 8.253], [4.52, -1.056, 8.253], [9.407, 0.741, 8.374], [9.628, -2.064, 8.374], [14.743, -3.074, 8.519], [14.523, -0.269, 8.519], [12.751, -3.23, 8.736], [12.531, -0.425, 8.736], [10.791, -3.384, 9.066], [10.571, -0.579, 9.066], [15.473, 1.217, 9.197], [15.693, -1.588, 9.197], [2.63, 0.207, 9.355], [2.851, -2.598, 9.355], [0.662, 0.052, 9.616], [0.883, -2.753, 9.616], [16.857, -2.908, 9.886], [16.636, -0.103, 9.886], [4.02, -3.917, 10.017], [3.799, -1.112, 10.017], [8.685, 0.683, 10.148], [8.906, -2.122, 10.148], [6.721, 0.529, 10.422], [6.943, -2.281, 10.421], [4.751, 0.37, 10.691], [4.973, -2.435, 10.689], [10.069, -3.436, 10.838], [9.848, -0.632, 10.838], [14.716, 1.157, 10.922], [14.937, -1.647, 10.923], [12.743, 1.009, 11.184], [12.965, -1.796, 11.188], [10.786, 0.856, 11.512], [11.008, -1.948, 11.513], [16.109, -2.967, 11.581], [15.889, -0.162, 11.583], [3.328, -3.99, 11.774], [3.107, -1.184, 11.777], [1.35, -4.143, 11.97], [1.131, -1.34, 11.968], [16.852, 1.326, 12.209], [17.072, -1.484, 12.222], [4.096, 0.3, 12.497], [4.316, -2.504, 12.492], [9.349, -3.483, 12.601], [9.128, -0.678, 12.599], [7.37, -3.662, 12.828], [7.15, -0.856, 12.805], [5.468, -3.828, 13.079], [5.246, -1.024, 13.082], [10.055, 0.808, 13.296], [10.27, -1.994, 13.302], [15.386, -3.024, 13.303], [15.169, -0.216, 13.305], [13.43, -3.168, 13.549], [13.209, -0.344, 13.545], [11.462, -3.31, 13.874], [11.248, -0.495, 13.899], [16.137, 1.274, 13.939], [16.35, -1.538, 13.947], [3.304, 0.202, 14.144], [3.544, -2.658, 14.138], [1.36, 0.036, 14.26], [1.613, -2.774, 14.282], [17.498, -2.863, 14.562], [17.341, -0.044, 14.442], [20.285, -4.101, 16.46], [18.792, -1.642, 16.519], [17.096, -5.535, 16.295], [22.413, -2.537, 15.916], [22.616, -5.446, 15.891], [24.654, -0.896, 15.672], [24.869, -3.711, 15.59], [29.436, -3.342, 15.972], [26.806, 0.706, 15.649], [26.999, -2.127, 15.613], [31.672, -1.691, 16.005], [29.602, -6.145, 15.924], [33.897, -0.116, 16.27], [31.889, -4.469, 15.856], [19.879, -5.736, 18.434], [18.259, -3.644, 18.232], [16.839, -1.383, 18.421], [22.386, -4.497, 18.297], [20.862, -2.314, 18.307], [24.805, -3.34, 18.208], [23.305, -1.165, 18.071], [28.564, -4.407, 18.239], [27.213, -2.158, 18.29], [25.708, 0.013, 18.166], [31.044, -3.2, 18.208], [29.666, -0.966, 18.36], [33.464, -2.009, 18.316], [32.086, 0.213, 18.233], [20.348, -4.084, 20.347], [18.893, -1.88, 20.347], [17.879, -5.286, 20.347], [22.816, -2.882, 20.347], [21.803, -6.288, 20.347], [25.285, -1.68, 20.347], [24.271, -5.086, 20.347], [29.209, -2.682, 20.347], [27.754, -0.478, 20.347], [26.74, -3.884, 20.347], [31.678, -1.48, 20.347], [30.664, -4.886, 20.347], [34.146, -0.278, 20.347], [33.133, -3.684, 20.347], [19.841, -5.788, 22.31], [18.386, -3.584, 22.31], [16.931, -1.38, 22.31], [22.31, -4.585, 22.31], [20.854, -2.381, 22.31], [24.778, -3.383, 22.31], [23.323, -1.179, 22.31], [28.702, -4.385, 22.31], [27.247, -2.181, 22.31], [25.792, 0.023, 22.31], [31.171, -3.183, 22.31], [29.716, -0.979, 22.31], [33.64, -1.981, 22.31], [32.184, 0.223, 22.31]]}, "notes_on_the_results": {"known_limit": "The work to part is the strained film's, while the metal's surface energy is the unstrained one. The contact angle, the cap on the work of adhesion and any interface energy therefore mix the two, and may be biased where the strain changes the film's area by over 5%, as it does in this cell. The size of that bias wasn't calculated. There is no Hubbard U, and no spin unless the metal is a magnet, so the oxide's metal ions at the cut face may be poorly described. ", "warnings": ["The first layer's atoms have moved sideways against one another by 1.0 Å in rms, so that layer has turned or rearranged under the rest of the film, and the results are for that structure. In PET-MAD this placing takes 1.71 J/m² to part, against a median of 1.57 for all 16."]}, "run_times": ["search of a film's placings with PET-MAD (144 atoms): 184 s on 16 vCPUs (AMD EPYC).", "r²SCAN+rVV10 relaxation of a slab, 5 runs (56 to 144 atoms): 93 to 1,528 s each on 16 vCPUs (AMD EPYC)."]}